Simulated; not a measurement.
{"formula": "LiMgInCl6", "space_group": "P-31c", "property": "relaxed structure and formation energy", "method": {"name": "r²SCAN", "program": "dft", "known_error": "On oxides and halides in our tests, it missed measured formation enthalpies by 0.07 eV per atom and volumes by 1% on average. Its competing phases and elements may have used any of our builds. Put on one zero, their energies agreed within 0.13 meV per atom in nine of ten, but about one magnetic run in fifty ended in another state."}, "notes": ["A learned potential took the relaxation's first steps, and DFT finished it. No distortion of lower symmetry was looked for, except any that an order of spins or orbitals brings, so the crystal may be unstable against one.", "The hull is built from a list of measured and predicted phases of these elements, in the same method. Most of those were relaxed by a learned potential and then loosely by DFT, which in a few left the potential's cell as it was.", "The formation energy is relative to bcc Li, hcp Mg, tetragonal In and Cl₂ molecules.", "Our list of phases has no other structure of this formula, so none was compared.", "The gap of a halide in r²SCAN is typically 25 to 35% too narrow, by our tests."], "values": {"formation_energy_eV_per_atom": -1.79, "energy_above_hull_meV_per_atom": 16, "cohesive_energy_eV_per_atom": 3.29, "band_gap_eV": 4.24, "gap_is_direct": true, "least_direct_gap_eV": 4.24, "density_g_per_cm3": 2.91, "volume_Å3_per_atom": 22.76, "magnetic_order": "none", "dimensions_of_bonding": 3, "is_polar": false, "nearest_neighbours_Å": {"Mg–Cl": 2.5, "In–Cl": 2.53, "Li–Cl": 2.67}, "neighbours": {"Li": "6 Cl at 2.67 Å [LiCl₆ octahedron]", "Mg": "6 Cl at 2.50 Å [MgCl₆ octahedron]", "In": "6 Cl at 2.53 Å [InCl₆ octahedron]", "Cl": "1 Mg at 2.50 Å, 1 In at 2.53 Å and 1 Li at 2.67 Å"}, "shortest_distances_of_other_pairs_Å": {"Mg–In": 3.67}, "lowest_mixture_of_other_formulas": [{"formula": "InCl3", "space_group": "C2/m", "share_of_atoms": 0.444, "formation_energy_eV_per_atom": -1.399, "structure_is_by_analogy": true}, {"formula": "Li2MgCl4", "space_group": "Imma", "share_of_atoms": 0.389, "formation_energy_eV_per_atom": -2.116, "structure_is_from": "the Materials Project"}, {"formula": "MgCl2", "space_group": "R-3m", "share_of_atoms": 0.167, "formation_energy_eV_per_atom": -2.164, "structure_is_from": "the Materials Project"}], "energy_above_that_mixture_meV_per_atom": 16}, "structure": {"cell": {"a": 6.357, "c": 11.705}, "sites": [["Li", "2b", 0, 0, 0], ["Mg", "2c", "1/3", "2/3", 0.25], ["In", "2d", "2/3", "1/3", 0.25], ["Cl", "12i", 0.0032, 0.3477, 0.1289]], "relaxed_in": "r²SCAN", "before_relaxation": {"source": "a calculated one from the Alexandria database", "space_group": "P-31c", "cell": {"a": 6.428, "c": 11.862}, "sites": [["Li", "2b", 0, 0, 0], ["Mg", "2c", "1/3", "2/3", 0.25], ["In", "2d", "2/3", "1/3", 0.25], ["Cl", "12i", 0.0039, 0.3492, 0.1296]]}}, "notes_on_the_results": {"notes": ["Through its 6 Cl, Li shares corners with 6 Mg and 6 In. Through its 6 Cl, Mg shares edges with 3 In, and corners with 6 Li. Through its 6 Cl, In shares edges with 3 Mg, and corners with 6 Li.", "No moments survive from a start with parallel spins.", "The band gap is direct, at Γ."]}, "run_times": {"relaxation_and_ground_state": ["The learned potential PET-MAD, first guess at the structure, which DFT may not use (18 atoms): 19 s on 4 vCPUs (Intel Xeon).", "r²SCAN single point, 2 runs (18 atoms): 18 s (32 k-points, spin-polarised) and 23 s (144 k-points) on 4 vCPUs (Intel Xeon).", "r²SCAN relaxation (18 atoms, 32 k-points, 5 steps): 13 s on 4 vCPUs (Intel Xeon).", "r²SCAN single point with band energies (18 atoms, 32 k-points, bands at 38 k-points): 11 s on 16 vCPUs (Intel Xeon).", "r²SCAN single point with band energies (18 atoms, 32 k-points, bands at 4 k-points): 11 s on 4 vCPUs (Intel Xeon).", "Together these used 8.5 vCPU-minutes."]}}